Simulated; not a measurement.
{"formula": "BeSnAsP", "space_group": "Cc", "property": "second-order optical susceptibility", "method": {"name": "r²SCAN perturbation theory to third order, for the electrons at low frequency with the ions held", "program": "The DFT code, with our own scripts for the figures over directions", "known_error": "In our tests on CdTe, ZnGeP₂, GaAs and ZnO, whose gaps in r²SCAN are under 1.5 eV, the largest entries were 1.2, 1.2, 1.35 and 3.2 times those measured with infrared light (ZnO's by Zu et al., arXiv:2304.14532), and a smaller entry was far rougher."}, "notes": ["The response has local fields but no excitons, and keeps r²SCAN's own gap, which is about 1.0 eV on its k-mesh, though a mesh can miss the band edges.", "d is half of χ⁽²⁾, in Voigt's notation with x along a, y along b and z normal to both. Symmetry, and Kleinman's at low frequency, gives the entries that aren't listed, and all change sign in the inverted crystal.", "A powder's d is Kurtz and Perry's root mean square over orientations, which ignores phase matching. The largest d is a size, without its sign.", "The values leave out spin–orbit coupling."], "structure": {"cell": {"a": 7.8, "b": 7.793, "c": 6.754, "beta": 125}, "sites": [["Be", "4a", 0, 0.1161, 0], ["Sn", "4a", 0.0118, 0.3711, 0.4994], ["As", "4a", 0.354, 0.152, 0.2493], ["P", "4a", 0.406, 0.4002, 0.7498]], "relaxed_in": "r²SCAN", "starting_structure": "a calculated one from the Open Quantum Materials Database"}, "values": {"powder_d_pm_per_V": 31.6, "largest_d_with_pump_and_harmonic_polarised_alike_pm_per_V": 52.1, "light_polarised_for_that_d": "at θ = 58° from z and φ = 0° from x", "d_pm_per_V": {"d32": -36.9, "d31": 36.3, "d11": 15.0, "d13": 2.2, "d12": -2.04, "d33": -0.49}, "refractive_indices_for_light_polarised": {"at θ = 20° from z and φ = 180° from x": 3.178, "along b": 3.296, "at θ = 70° from z and φ = 0° from x": 3.309}, "miller_ratio_pm_per_V": 0.035}, "ground_state": {"method": "r²SCAN", "program": "dft", "energy_above_hull_meV_per_atom": 5, "magnetic_order": "none"}, "notes_on_the_results": {"notes": ["Miller's ratio is the powder's d over the cube of the mean linear susceptibility. The run bounds its own numerical error at 0.02 pm/V in an entry of d.", "The remaining notes are on the crystal's structure and ground state.", "At its size, the gap in r²SCAN is typically 20 to 40% too narrow, by our tests, and can be under half the real one."]}, "run_times": {"this_property": ["r²SCAN DFPT Raman tensors and χ⁽²⁾ with their ground state (8 atoms, 4×4×4 k-mesh, 1,440-point k-mesh for the density and further k-points of its own for the field's response): 14 min on 16 vCPUs (AMD EPYC)."]}}